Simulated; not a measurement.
{"film": "amorphous InGaZnO₄ of low density (5.53 g/cm³)", "defect": "one added Cl", "series": "Added Cl atoms in amorphous InGaZnO₄ of low density (5.53 g/cm³), from site to site", "method": "Plane-wave PAW DFT in our DFT code, at the one k-point (¼, ¼, ¼) and at the film's own fixed lattice. r²SCAN found the structures, with the middle of a smooth cutoff at 330 eV in the searches and then at 540 eV. HSE06, DD-PBE0 and HISS are single points at those structures, at 510 eV. DD-PBE0 has 1/ε∞ = 0.292 of exact exchange, by the film's calculated ε∞, and HISS is a double range-separated hybrid. An even number of electrons was relaxed without spin, and then tested for a lower magnetic state in r²SCAN, but not in the hybrids. \"HSE06, relaxed\" is no single point, but has each structure converged again in HSE06. At each charge DFT relaxed starting structures about the site. Where a first round of those gave a form of the wanted sort, with an even number of electrons, a learned potential proposed more. The lowest form of that sort was taken, which needn't be the lowest in the cell. Where hops were searched, it then settled, step by step, into any lower minimum that it reaches with its charge kept, either over less than 0.2 eV or, if that minimum is no hop away, by a way no higher than its lowest hop. The film wasn't annealed about it. Only the ion Cl⁻ was searched, between the film's atoms or in the place of an O that it pushes out. The first starts lay within about 3.5 Å of the chosen O, and were followed wherever they relaxed to. A formation energy has the Fermi level at the same method's conduction edge, counts Cl from ½Cl₂ at rest, and has Kumagai and Oba's correction for a charge's images. The edges are from a 2×2×2 mesh through Γ. Electrons that spread over more than a quarter of the atoms are the band's, and give no value. Atoms' charges and spins, lengths and harmonic wavenumbers are r²SCAN's, the last with all but the defect's own atoms held. A free energy adds the ideal gases, those atoms' modes and an O₂'s spin states, less the chosen O's three modes for each O of the film that those atoms include or replace, and no other change in the film's vibrations or edges. To see whether the glass itself had relaxed, each of r²SCAN's forms was undone and relaxed, which can miss a gain. A form one hop away wasn't, and may include one. It's the end of a hop that was recorded, and others may end lower. In, Ga and Zn count as bonded to O, F or N within 2.65, 2.35 and 2.5 Å, and to Cl within 0.35 more. Two anions are bonded within 2.1 Å, or 2.3 with Cl. A metal's count of O leaves out an added O₂. Its bond to O is broken or made if it passes that length by 0.15 Å on both sides. Coordinates are in Å from the middle of the defect's anions, or from the O that has most of a lone hole, as are a form's distances to the chosen site and to other forms. The film's change leaves out any atom that is added or taken out, with its bonds.", "film's_making": "The film is modelled by 8 cubic, periodic and stoichiometric cells of 168 atoms, with no surface and no hydrogen of their own. A learned potential cooled each from a melt, at 10 K/ps from 1,900 to 700 K, in a swollen box that it then released, which left it less dense, with wider voids. r²SCAN relaxed the cells to zero pressure, though a cube keeps a shear stress of about 1 GPa, and aged them: it put a vacancy (neutral, and +2) or a proton at each O, or a hydride beside each metal atom, relaxed, undid that and relaxed again, and kept any form that was over 0.04 eV lower with no O–O or metal–metal bond. A wider search can still find lower ones. A sputtered or ALD film isn't made so, and its structure may differ.", "known_errors": "At 30 sites of ten such defects in three compositions, r²SCAN's search was repeated with up to twice the starts and other random shakes. Of their 55 forms, 51 kept their energy within 0.05 eV. The other four differed by 0.3 to 0.5 eV (20 to 35% of r²SCAN's mean gap), two each way, so a search can miss a lower form. In cells four times as large, relaxed again in r²SCAN at the lower cutoff and with no new search, 55 formation energies moved by 0.13 eV, and 39 levels by 0.12 (root mean squares; both about 9% of that gap). Those of charged added O, of two holes and of two trapped electrons moved by up to 0.5. At the same structures, 16 r²SCAN levels differed in VASP by 0.04 eV, and 47 formation energies by 0.08 (root mean squares; 3 and 6% of that gap).", "lab_check": "No energy or level of this defect in an amorphous film was compared with a measurement, so those and their trends with composition are unchecked. In crystals, the enthalpies of making ZnCl₂, GaCl₃ and InCl₃ from their metals' oxides and Cl₂, with O₂ given off, were compared with measured ones, at 298 K and with r²SCAN's harmonic modes. HSE06's were 0.06 eV off for each Cl (a root mean square; 25% of these small enthalpies), within our bar of 0.2 eV, r²SCAN's 28%, DD-PBE0's 24% and HISS's 9%. HSE06's changes between metals were off by 12% of the measured changes, within our bar of 50%. None has dispersion, which would lower these open crystals, so errors may cancel there. HSE06's gap of amorphous InGaZnO₄ is 21% under measured ones, and DD-PBE0's and HISS's are 8 to 9% over.", "cell": {"atoms": "In24 Ga24 Zn24 O96", "side_Å": 12.94, "film's_density_g/cm³": 5.53}, "site": "cell 2, site 166, an O that was chosen at random, apart from its cell's others", "cell's_gap_eV": {"r²SCAN": 1.25, "HSE06": 2.41, "DD-PBE0": 3.51, "HISS": 3.3, "HSE06, relaxed": 2.49}, "calculated_static_permittivity_in_the_correction": 11.0, "charges": [{"charge": "−1", "starting_structures": "45", "it_is": "a chloride ion", "its_anions": [{"atom": "Cl", "its_metals_(and_how_many_O_each_has)": "Zn at 2.30 Å (3 O), Zn at 2.51 Å (4 O), In at 2.77 Å (5 O)", "Bader_charge_e": -0.67}], "from_the_chosen_site_Å": 4.8, "film's_change": {"furthest_move": "O by 0.90 Å", "move_over_0.5_Å": "2 O and 1 Zn", "bonds_broken": "1 In–O and 2 Zn–O", "bonds_made": "2 Zn–O"}, "atoms_within_3.5_Å_xyz": "Cl 0.00 0.00 0.00; Zn 1.65 -1.44 -0.69; Zn -1.63 -1.75 0.78; In -0.27 0.42 2.73; O 1.19 2.43 -0.76; O -2.46 -1.08 -0.96; O -0.87 2.14 1.81; O 2.65 0.14 -1.45; O 1.72 -0.31 2.50; O 0.61 -2.11 -2.16; O -0.03 -2.68 1.53; O -2.09 -0.60 2.28; In -1.25 -1.30 -2.62; Zn 2.82 1.52 -0.01; In 1.22 1.42 -2.60; O -0.73 0.73 -3.25; Ga 1.66 -2.14 2.12", "its_own_atoms'_wavenumbers_cm⁻¹": [262, 228, 184], "formation_energy_eV": {"r²SCAN": -0.62, "HSE06": -0.46, "DD-PBE0": -0.98, "HISS": -0.96, "HSE06, relaxed": -0.49}, "of_which_the_images'_correction_in_r²SCAN_eV": 0.13, "to_add_for_a_free_energy_eV": {"against": "1 bar of Cl₂", "100 °C": 0.36}}], "note_on_the_runs": "A run of rough relaxations has up to four, with the time of all and the steps of the longest.", "run_times": ["rough r²SCAN relaxations of a search, in our DFT code, 13 runs (168 to 169 atoms): 69 to 1,746 s each on 4 vCPUs (AMD EPYC, Intel Xeon).", "relaxations with a learned potential, and not DFT (169 atoms): 7 s on one shared H100.", "r²SCAN relaxation and single point, in our DFT code, 2 runs (168 to 169 atoms): 222 to 542 s each on 8 vCPUs (AMD EPYC, Intel Xeon).", "single points in HSE06, DD-PBE0, HISS, with the search for lower states, in our DFT code (169 atoms): 43 s on one H100.", "HSE06 relaxation and single point, in our DFT code (169 atoms): 27 s on one H100.", "r²SCAN force constants by finite differences, in our DFT code, 2 runs (168 to 169 atoms): 242 to 307 s each on 8 vCPUs (AMD EPYC, Intel Xeon).", "the molecule Cl₂ in each method, with its modes, in our DFT code (2 atoms): 701 s on 8 vCPUs (Intel Xeon).", "rough r²SCAN relaxations of a search, in our DFT code (168 atoms): 52 s on 8 vCPUs (Intel Xeon).", "single points in HSE06, DD-PBE0, HISS, with the search for lower states, in our DFT code (168 atoms): 53 s on one H200.", "HSE06 relaxation and single point, in our DFT code (168 atoms): 19 s on one H200.", "single points in r²SCAN, HSE06, DD-PBE0, HISS, with the search for lower states, in our DFT code (168 atoms): 119 s on one H200.", "single points in HSE06, with the search for lower states, in our DFT code (168 atoms): 36 s on one H200."]}